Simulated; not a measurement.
{"formula": "Nb5VSn2", "space_group": "P-4m2", "property": "magnetic ground state among collinear orders", "method": {"name": "r²SCAN", "program": "dft", "known_error": "On metals of V to Ni other than oxides and halides in our tests, it told rightly whether a magnet has a net moment or is an antiferromagnet in 82 of 96, made strong magnets' net moments 14% too large on average, and gave moments to 13 of 22 that have no magnetic order. Its competing phases and elements may have used any of our builds. Put on one zero, their energies agreed within 0.13 meV per atom in nine of ten, but about one magnetic run in fifty ended in another state."}, "notes": ["The moments are spins alone, and a site's is that within a sphere whose radius is about 0.4 of its atom's shortest bond.", "A label such as Nb1 counts that element's sites, in the structure's order.", "The values with spin–orbit coupling rest on a further run, with no atom moved and the spins started along c. All the others leave it out.", "Plain r²SCAN's moments in the antiferromagnetic metals that we tested were about right where the measured ones are large, but 1 to 2 μB too high where those are about 2 μB or less. Plain r²SCAN also gives moments, small or large, to many metals that have no magnetic order."], "caution": "Some of these results are doubtful; see the notes after them.", "values": {"magnetic_order": "antiferromagnetic", "kind_of_order_is_decided_in_this_method": true, "net_moment_μB_per_formula_unit": 0.0, "site_moments_μB": {"Nb1": [0.19, -0.19], "V": [1.57, -1.57]}, "with_spin_orbit": {"sizes_of_spin_moments_μB": {"Nb": {"from": 0.0, "to": 0.2}, "V": 1.58}}, "without_it_on_the_same_k_points": {"sizes_of_spin_moments_μB": {"Nb": {"from": 0.0, "to": 0.2}, "V": 1.58}}, "list_of_orders": [{"order": "the ground state's order (spins opposed in all of the V–V pairs at 5.25 Å and none at 5.29 Å)", "energy_meV_per_magnetic_atom": -18.0}, {"order": "parallel spins", "energy_meV_per_magnetic_atom": 0}, {"order": "spins opposed in half of the V–V pairs at 5.25 Å and none at 5.29 Å", "energy_meV_per_magnetic_atom": 6.0}, {"order": "spins opposed in all of the V–V pairs at 5.25 Å and all at 5.29 Å", "energy_meV_per_magnetic_atom": 23}]}, "structure": {"cell": {"a": 5.251, "c": 5.297}, "sites": [["Nb", "1a", 0, 0, 0], ["Nb", "4k", 0.2478, 0.5, 0.2421], ["V", "1d", 0, 0, 0.5], ["Sn", "2g", 0, 0.5, 0.7424]], "relaxed_in": "r²SCAN", "starting_structure": "a calculated one from the Open Quantum Materials Database"}, "ground_state": {"method": "r²SCAN", "program": "dft", "energy_above_hull_meV_per_atom": 17}, "notes_on_the_results": {"notes": ["By their coarse meshes of k-points, the list's energies can be several meV off.", "Spins are opposed in all of the V–V pairs at 5.25 Å and in none at 5.30 Å. The spins form alternating (110) layers, 3.7 Å apart.", "This is the lowest state found from seven collinear starts. The list's distances and energies, per V, are from rougher runs with fewer k-points, on the structure relaxed from parallel spins. With the two compared states relaxed and with the full k-points, this state lies 18.0 meV per V below parallel spins. The list leaves out further states, from +64 up."]}}